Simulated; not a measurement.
{"formula": "TaNb2Mo5", "space_group": "I4/mmm", "property": "Bader charges", "method": {"name": "r²SCAN, with Bader's analysis of the density", "program": "our DFT code", "known_error": "In our tests on over 100 crystals, our DFT code's and VASP's mean charges of an element differed by 0.01 e in the median, and by about 0.3 e at most, in perchlorates, where our DFT code's match a calculation with all the electrons."}, "notes": ["Sites are numbered by element in the order of the structure's list, and are given only where an element's atoms differ by 0.05 e or more.", "A Bader charge is not an oxidation state: in a salt it's usually smaller, and in an alloy it also counts how the atoms share the space.", "Our own script averages the atoms' charges, and gives any maximum of the density on a bond between two like atoms of a non-metal or metalloid to those atoms.", "Electrons between the atoms, as in an electride, count as an atom's unless the density has a maximum there.", "The values leave out spin–orbit coupling."], "structure": {"cell": {"a": 4.528, "c": 12.796}, "sites": [["Ta", "2a", 0, 0, 0], ["Nb", "4e", 0, 0, 0.249], ["Mo", "2b", 0, 0, 0.5], ["Mo", "8g", 0, 0.5, 0.1237]], "relaxed_in": "r²SCAN", "starting_structure": "a calculated one from the Alexandria database"}, "values": {"mean_charges_e": {"Ta": 0.57, "Nb": 0.6, "Mo": -0.35}, "charges_of_unlike_sites_e": {"Mo1": -0.05, "Mo2": -0.43}, "mean_basin_volumes_Å3": {"Ta": 15.3, "Nb": 14.8, "Mo": 17.2}}, "ground_state": {"method": "r²SCAN", "program": "our DFT code", "energy_above_hull_meV_per_atom": 20, "magnetic_order": "none"}, "run_times": {"this_property": ["Our DFT code, r²SCAN single point with Bader charges (8 atoms, 800 k-points): 33 s on 4 vCPUs (AMD EPYC)."]}}